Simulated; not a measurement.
{"formula": "ScFeP", "space_group": "P-62m", "property": "a calculation that gave no result", "of": {"calculation": "magnetocrystalline anisotropy", "settings": {"functional": "r2SCAN", "self-consistent": false}}, "method": {"name": "magnetocrystalline anisotropy, for the crystal as relaxed in r²SCAN", "program": "dft"}, "notes": ["The remaining notes are on the crystal's structure and ground state.", "r²SCAN puts the magnetic metals Cr, Fe and Co too low in energy beside many of their compounds, so one that has been made can seem unstable, most of all where that element is among its competing phases.", "A non-collinear magnetic order, of which none was calculated, may be lower.", "r²SCAN can give a metal moments that are too large, or that the real one lacks, and can choose the wrong order."], "caution": "The crystal's structure or ground state is in some doubt; see the notes after the results.", "structure": {"cell": {"a": 6.441, "c": 3.543}, "sites": [["Sc", "3f", 0.4079, 0, 0], ["Fe", "3g", 0.7563, 0, 0.5], ["P", "1a", 0, 0, 0], ["P", "2d", "1/3", "2/3", 0.5]], "relaxed_in": "r²SCAN", "starting_structure": "a calculated one from the Alexandria database"}, "ground_state": {"method": "r²SCAN", "program": "dft", "energy_above_hull_meV_per_atom": 106, "magnetic_order": "ferrimagnetic"}, "notes_on_the_results": {"notes": ["The anisotropy is not settled, since the spins' response to spin–orbit coupling comes out unstable. An unstable response may be the method's fault, or the calculated collinear order may be no minimum.", "The remaining notes are on the crystal's structure and ground state.", "Another structure of this formula, one built by analogy with a form of ScNiP, in space group Pnma, lies 44 meV per atom below the crystal.", "In its magnetic order, a distortion shifts atoms by up to 0.01 Å, which is averaged out in the structure that is given."]}, "run_times": {"this_calculation": ["r²SCAN single point with force-theorem magnetic anisotropy, stopped by an error, 3 runs (9 atoms, 324 k-points, spin-polarised): 58 to 92 s each on 16 vCPUs (AMD EPYC), summing to 3.6 min."]}}